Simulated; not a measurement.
{"formula": "GdCd2", "space_group": "P6/mmm", "property": "plasma frequency and Fermi velocity", "method": {"name": "r²SCAN", "program": "The DFT code and BoltzTraP2 26.3.1", "known_error": "In our tests on 28 metals, its plasma frequencies missed the measured ones by 13% in the median and were mostly too high, most of all in the magnets Fe and FeSn, at 1.7 and 2.6 times the measured."}, "notes": ["BoltzTraP2 interpolated the bands from 560 irreducible k-points. The sums over the Fermi surface are at 300 K, without spin–orbit coupling. The plasma frequency is Drude's, unscreened. All electrons are taken to have one mean free path λ, which isn't calculated. Correlations that make electrons heavier are left out.", "These are the figures of the magnetic order that is given, and can change much with that order.", "The remaining notes are on the crystal's structure and ground state.", "r²SCAN can choose the wrong magnetic order in a metal."], "values": {"plasma_frequency_eV": 4.24, "rms_fermi_velocity_1e5_m_per_s": 5.26, "resistivity_times_mean_free_path_1e-16_ohm_m2": 15.1, "lowest_plasma_frequency_eV": 3.79, "highest_plasma_frequency_eV": 5.03, "resistivity_times_mean_free_path_along_best_axis_1e-16_ohm_m2": 11.3, "resistivity_times_mean_free_path_along_worst_axis_1e-16_ohm_m2": 18.2, "spin_polarisation_of_current_percent": 7}, "structure": {"cell": {"a": 4.962, "c": 3.464}, "sites": [["Gd", "1a", 0, 0, 0], ["Cd", "2d", "1/3", "2/3", 0.5]], "relaxed_in": "r²SCAN", "starting_structure": "a calculated one from the Materials Project"}, "ground_state": {"method": "r²SCAN", "program": "dft", "energy_above_hull_meV_per_atom": 0, "magnetic_order": "ferromagnetic"}, "notes_on_the_results": {"notes": ["The plasma frequency is 3.79 eV in the ab plane and 5.03 along c, with a root mean square of 4.24.", "The resistivity times λ is 18.2 × 10⁻¹⁶ Ω m² in the ab plane and 11.3 along c, with a harmonic mean of 15.1.", "The mean plasma frequency is 3.11 eV for the majority spin and 2.89 eV for the minority spin, which add in squares. In these sums the two spins have 0.39 and 0.22 states per eV and atom, with root-mean-square velocities of 4.83 and 5.93 × 10⁵ m/s. With one relaxation time, the current's spin polarisation is 7%, in favour of the majority spin."]}, "run_times": {"this_property": ["r²SCAN single point with band energies, 2 runs (3 atoms, 3,648 k-points, spin-polarised): 14 s (bands at 98 k-points) and 16 s (bands at 210 k-points) on 4 vCPUs (AMD EPYC).", "r²SCAN single point with band energies, 3 runs (3 atoms, 3,648 k-points, spin-polarised): from 10 s (bands at 320 k-points) to 14 s (bands at 560 k-points) on 16 vCPUs, summing to 35 s.", "BoltzTraP2, band interpolation and Boltzmann transport, 3 runs (3 atoms, 8 bands): from 12 s (98 irreducible k-points) to 14 s (560 irreducible k-points) on 4 vCPUs (Intel Xeon), summing to 40 s.", "Together these used 14 vCPU-minutes."]}}